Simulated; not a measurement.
{"property": "capture of carriers at a defect's level", "host": "4H-SiC", "formula": "SiC", "space_group": "P6_3mc", "defect": "B on a site of Si next to Mg on a site of Si", "symbol": "B_Si–Mg_Si", "level": "(-2/-3)", "lies_on": "the quasi-cubic site of Si and the quasi-cubic site of Si", "series": ["Capture at the levels of B_Si–Mg_Si in 4H-SiC", "Capture at the (-2/-3) level of B_Si in 4H-SiC, alone and with a neighbouring defect", "Capture at the (-2/-3) level of Mg_Si in 4H-SiC, alone and with a neighbouring defect"], "method": "Every value is calculated by DFT, and not measured, in our plane-wave PAW DFT code. Each is under its method's name: the screened hybrid HSE06; DD-r²SCAN, which is r²SCAN with a share of 1/ε∞ = 0.151 of unscreened exact exchange; the middle-range hybrid HISS; or plain r²SCAN, whose gap is too narrow. The cell has 160 sites, on r²SCAN's lattice, with a shifted 2×2×2 k-mesh and smooth cutoffs centred on 390 eV (HSE06, DD-r²SCAN, HISS and r²SCAN). Each charge's start came from a search of many sites, shapes and spins in r²SCAN and HSE06, on an earlier build. HSE06 relaxed those starts. To find two states that a downhill path joins, one charge's structure is then given the other charge and relaxed. Each method relaxed both states at those spins, and followed each along the line through the minima, with closed shells kept unpolarised. Lower electronic states were searched for at both minima's structures, and not at the other points. The points take a looser SCF tolerance than the default, which moved a test's energy by under 0.2 meV. Where the carrier leaves its orbital on the defect, the difference of the two curves is extended as a straight line. Levels have Kumagai and Oba's correction (Phys. Rev. B 89, 195205), and count from that method's own band edges. The ions beyond the cell are added, as a second vibration that a point charge displaces, to the relaxation energies, Huang–Rhys factors, light, barriers and cross-sections. Cross-sections follow Alkauskas, Yan and Van de Walle (Phys. Rev. B 90, 075202), on each method's anharmonic curves. All take HSE06's electron–phonon coupling with the bands within 26 meV of the edge, uncorrected for the cell's charge, and a point charge's Sommerfeld factor at HSE06's harmonic mean mass. That analysis is by our own code. There is no spin–orbit coupling, dispersion term, vibrational entropy or narrowing of the gap by vibrations.", "lab_check": {"result": "This kind missed most of the marks that were set before it was compared with measurements. Only its levels passed. The figures are HSE06's, mostly for Si, Ge and GaN, and no gate oxide or silicon nitride was checked.", "levels": "Passed in HSE06 and DD-r²SCAN, and missed in the other two. 55 of 57 were found, and missed by 0.13 eV on average (10% of the gap), and by up to 0.67. DD-r²SCAN's missed by 0.13, HISS's by 0.18 and r²SCAN's by 0.28. Differences within a host missed by 0.14 eV, which is 90% of their mean size, though those over 0.2 eV had the right sign in 93% of pairs. The only three in oxides (Ga₂O₃ and ZnO) were all about 0.4 eV too shallow (34 to 71% of their depth). HSE06's gaps of GaN and AlN are 8% too narrow, and the other hybrids' 5 to 16% too wide. Oxides' gaps may be further off.", "relaxation_energies": "Missed. 20 were too large by 0.17 eV on average (53% of the measured mean), as an offset and not a factor, and the other hybrids' were larger still. In GaN about 0.07 eV of that comes from how the measured ones are defined. Changes within a host were good to 28%, and those over 0.1 eV had the right sign in 96% of pairs. Ten phonon energies were 37% too low, largely as they leave out the ions beyond the cell.", "light": "Missed. All 16 energies were too low, by 0.45 eV on average (17%; DD-r²SCAN's missed by 12% and HISS's by 11%) and by up to 1.3 in ZnO, though changes over 0.2 eV within a host all had the right sign. Ten widths in GaN were within 11% on average, but their order was unreliable.", "cross_sections": "Missed badly. 30 of 44 got a value. The 16 that release under three times their relaxation energy were off by a median factor of 10, and by up to 10⁵. The other 14 were off by a median factor of about 6,000, and by up to 10¹⁰ or more, nearly all too low, as were all 7 at attractive centres.", "barriers": "Missed. The cross-sections' own had a value for only 11, which missed by 0.02 eV on average, or as much as their size. Of the 16 classical barriers on the curves, 8 were under 0.1 eV, and the rest were 0.12 to 2.3 eV. So a high barrier or a small cross-section here doesn't show that the real capture is slow."}, "known_error": "A random sample, of 69 levels of 25 defects, was repeated in HSE06 in a cell about twice as large, at one k-point. In gaps over 2 eV the levels moved by 0.3% of the gap on average, the relaxation energies by 1.5% of their mean and the barriers by 5% of theirs. In narrower gaps those were 1.3%, 7% and 27%, the last mostly in a few cases. Cross-sections typically moved under twofold, but at worst by over 10⁵ (in Ge). By the later, fuller set of those repeats, about one in nine distances between the minima, and one in seven Huang–Rhys factors, moved by 10% or more. Searching 26 crossings in all coordinates changed their barriers by about 20% of their mean, and lowered 5 by over 0.1 eV. In a small cell, VASP's HSE06 repeated 172 sums of the two relaxation energies to 0.3% of their mean in the wider gaps, and to 0.5% in the narrower. In one more it ended in another electronic state, and was 55% higher. A barrier that rests on an extended curve is rough. Searching 61 defects again, with three times the random moves, found a lower state at 7 of their 183 stable charges (4%).", "definitions": "Q is the mass-weighted distance along the straight line from the higher charge's minimum (x = 0) to the lower's (x = 1). A charge's relaxation energy is its energy at the other's structure above its own minimum. Its phonon energy is from the cell's curvature along Q about that minimum, and its Huang–Rhys factor counts the phonons in its relaxation. A barrier on the curves is the least classical energy at which the two states meet, with the carrier at its band's edge. Tunnelling or a crossing off the line can make a real activation energy far lower, and a repulsive centre's field adds to it. Marcus's is (released − λ)²/4λ, for the mean relaxation energy λ, where the two are within twofold. A capture is inverted if it releases more than the final charge's relaxation energy. Light's energies are vertical ones, between the level and that band's edge. They're given where they lie in the gap and both charges keep the carrier on the defect, and don't show that it glows. A width is at half height, for a Gaussian. It takes one vibration along the line for all those in the cell, and so is narrower than they would give wherever soft and stiff ones both take part. A cross-section is for direct capture by many phonons alone, into one final structure, and is the coefficient over √(3kT/m), with the density-of-states mass. It leaves out capture through excited or hydrogen-like states, other vibrations, Auger capture and light, so a real one can be far larger. The carrier is taken to be in its band, though many oxides trap holes by themselves. A host's atom between the sites, with an empty site beside it, has sometimes just swung aside by about 1 Å, with its bonds whole. A small v is a vacancy.", "notes_with_values_in_HSE06_unless_they_name_another_method": ["Some of these results are doubtful; see the notes after them."], "band_gap_eV": {"HSE06": 3.14, "DD-r²SCAN": 3.5, "HISS": 3.68, "r²SCAN": 2.61}, "level_above_valence_band_eV": {"HSE06": 2.13, "DD-r²SCAN": 2.3, "HISS": 2.47, "r²SCAN": 1.79}, "distance_between_the_minima_u½Å": {"HSE06": 0.74, "DD-r²SCAN": 0.75, "HISS": 0.79, "r²SCAN": 0.7}, "longest_move_of_an_atom_Å": {"HSE06": 0.07, "DD-r²SCAN": 0.07, "HISS": 0.08, "r²SCAN": 0.07}, "part_of_each_relaxation_energy_from_ions_beyond_the_cell_eV": 0.09, "states": [{"charge": -2, "net_spin_μB": 1, "structure_in_HSE06": "One Mg lies on a 4-fold site of Si, with 4 C at 2.07 to 2.20 Å. One B lies on a 4-fold site of Si, with 4 C at 1.67 to 1.79 Å. Those two atoms are 3.07 Å apart.", "relaxation_energy_eV": {"HSE06": 0.41, "DD-r²SCAN": 0.43, "HISS": 0.48, "r²SCAN": 0.36}, "phonon_energy_meV": {"HSE06": 69, "DD-r²SCAN": 70, "HISS": 72, "r²SCAN": 68}, "Huang_Rhys_factor": {"HSE06": 5.3, "DD-r²SCAN": 5.5, "HISS": 6.2, "r²SCAN": 4.6}}, {"charge": -3, "net_spin_μB": 0, "structure_in_HSE06": "One Mg lies on a 4-fold site of Si, with 4 C at 2.09 to 2.11 Å. One B lies on a 4-fold site of Si, with 4 C at 1.67 to 1.79 Å. Those two atoms are 3.04 Å apart.", "relaxation_energy_eV": {"HSE06": 0.44, "DD-r²SCAN": 0.46, "HISS": 0.5, "r²SCAN": 0.4}, "phonon_energy_meV": {"HSE06": 75, "DD-r²SCAN": 76, "HISS": 77, "r²SCAN": 75}, "Huang_Rhys_factor": {"HSE06": 5.4, "DD-r²SCAN": 5.6, "HISS": 6.2, "r²SCAN": 4.9}}], "electron_capture": {"reaction": "B_Si–Mg_Si(-2) + e⁻ → B_Si–Mg_Si(-3)", "centre": "repulsive", "energy_released_eV": {"HSE06": 1.01, "DD-r²SCAN": 1.2, "HISS": 1.21, "r²SCAN": 0.81}, "Marcus's_barrier_eV": {"HSE06": 0.21, "DD-r²SCAN": 0.33, "HISS": 0.26, "r²SCAN": 0.13}, "emitted_light_eV": {"HSE06": 0.57, "DD-r²SCAN": 0.75, "HISS": 0.71, "r²SCAN": 0.42}, "its_width_at_0_K_eV": {"HSE06": 0.45, "DD-r²SCAN": 0.46, "HISS": 0.48}, "absorbed_light_that_frees_the_carrier_eV": {"HSE06": 1.42, "DD-r²SCAN": 1.63, "HISS": 1.7, "r²SCAN": 1.17}, "direct_multiphonon_cross_section_at_300_K_cm²": {"HSE06": 1.3e-20, "DD-r²SCAN": 2.7e-21, "HISS": 5.2e-21, "r²SCAN": 3.7e-20}, "its_range_among_the_hybrids_in_decades": 0.7, "in_HSE06": {"coupling_eV_per_u½Å": 0.023, "coupling_taken_at": "B_Si–Mg_Si(-3)", "Sommerfeld_factor_at_300_K": 0.00034, "coefficient_at_300_K_cm³_per_s": 2.5e-13, "cross_section_cm²": {"150 K": 9.3e-22, "450 K": 5.3e-20}, "its_activation_energy_near_300_K_eV": 0.09}}, "hole_capture": {"reaction": "B_Si–Mg_Si(-3) + h⁺ → B_Si–Mg_Si(-2)", "centre": "attractive", "energy_released_eV": {"HSE06": 2.13, "DD-r²SCAN": 2.3, "HISS": 2.47, "r²SCAN": 1.79}, "barrier_rests_on_an_extended_curve_in": "HSE06, DD-r²SCAN and HISS", "barrier_on_the_curves_eV": {"HSE06": "over 2.5", "DD-r²SCAN": "over 2.5", "HISS": "over 2.5", "r²SCAN": "not found, as too few points count"}, "Marcus's_barrier_eV": {"HSE06": 1.73, "DD-r²SCAN": 1.96, "HISS": 1.98, "r²SCAN": 1.33}, "emitted_light_eV": {"HSE06": 1.72, "DD-r²SCAN": 1.87, "HISS": 1.98, "r²SCAN": 1.44}, "its_width_at_0_K_eV": {"HSE06": 0.42, "DD-r²SCAN": 0.43, "HISS": 0.46, "r²SCAN": 0.38}, "absorbed_light_that_frees_the_carrier_eV": {"HSE06": 2.57, "DD-r²SCAN": 2.75, "HISS": 2.97, "r²SCAN": 2.19}, "doubts_on_the_cross_section": "In HSE06 the capture releases over three times its relaxation energy, where one vibration gives far too little, and other routes usually take over. An attractive centre often captures much faster through its hydrogen-like states.", "direct_multiphonon_cross_section_at_300_K_cm²": {"HSE06": 3.6e-22, "DD-r²SCAN": 3.1e-23, "HISS": 3.8e-23}, "its_range_among_the_hybrids_in_decades": 1.1, "in_HSE06": {"coupling_eV_per_u½Å": 0.086, "coupling_taken_at": "B_Si–Mg_Si(-2)", "Sommerfeld_factor_at_300_K": 40.0, "coefficient_at_300_K_cm³_per_s": 3.3e-15, "cross_section_cm²": {"150 K": 4.4e-22, "450 K": 6.6e-22}, "its_activation_energy_near_300_K_eV": 0.02}}, "agreement_between_methods": {"the_level_lies": {"in the gap's upper half": "HSE06, DD-r²SCAN, HISS and r²SCAN"}, "the_lower_barrier_on_the_curves_is": {"the electron's": "HSE06, DD-r²SCAN and HISS"}, "the_electron's_capture_is": {"inverted": "HSE06, DD-r²SCAN, HISS and r²SCAN"}, "the_hole's_capture_is": {"inverted": "HSE06, DD-r²SCAN, HISS and r²SCAN"}, "range_of_λ_among_the_hybrids_as_percent_of_its_mean": 16}, "atoms_in_HSE06": {"orbital_that_takes_the_carrier": "By Löwdin's projections at x = 0.5 and one k-point, which can make like atoms differ, it has 55% on C1 (mostly p) and 7% on C4 (mostly p), and 3% on the half of the atoms that is furthest from the defect.", "bonds_and_near_distances_that_change_most_Å_from_-2_to_-3": ["C1–Mg1 2.201 → 2.088", "Si1–C1 1.886 → 1.816", "C1–Si2 1.875 → 1.810", "C2–B1 1.755 → 1.789", "C3–B1 1.756 → 1.790", "Si2–C8 1.882 → 1.912"], "columns": "atom | place at x = 0, in Å from the defect's middle | move to x = 1, in Å | moments at x = 0 and 1, in μB | Bader charges likewise", "nearest_atoms": ["Mg1 | 0.77 1.33 -0.02 | 0.00 -0.04 -0.01 | 0.07 0.00 | 1.63 1.63", "B1 | -0.77 -1.33 0.02 | 0.04 -0.03 -0.04 | 0.03 0.00 | 1.76 1.76", "C1 | 0.65 -0.78 -0.66 | 0.02 0.07 0.01 | 0.48 0.00 | -2.29 -2.75", "C2 | -0.75 -1.32 1.78 | 0.01 0.00 0.00 | 0.01 0.00 | -2.70 -2.70", "C3 | -2.19 -0.49 -0.58 | 0.00 0.00 0.00 | 0.01 0.00 | -2.68 -2.69", "C4 | -0.75 -3.01 -0.59 | -0.02 -0.02 0.01 | 0.07 0.00 | -2.62 -2.71", "C5 | -0.91 2.32 -0.69 | 0.00 0.01 0.00 | 0.02 0.00 | -2.88 -2.90", "C6 | 0.79 1.33 2.06 | 0.00 0.02 0.01 | 0.02 0.00 | -2.88 -2.89", "C7 | 2.49 2.31 -0.69 | 0.00 0.01 0.00 | 0.02 0.00 | -2.89 -2.90", "Si1 | 0.76 -0.47 -2.51 | 0.01 -0.01 0.07 | 0.05 0.00 | 2.83 2.83", "Si2 | 2.31 -1.34 0.02 | -0.06 0.01 -0.04 | 0.04 0.00 | 2.84 2.85", "C8 | 2.33 -1.32 1.90 | 0.00 0.00 -0.01 | 0.00 0.00 | -2.87 -2.87", "C9 | 2.34 -3.11 -0.62 | 0.01 -0.01 0.01 | 0.04 0.00 | -2.84 -2.88"]}, "curves_in_HSE06": {"columns": "x | Q in u½Å | the cell's energy in eV above its own minimum, of B_Si–Mg_Si(-2) | of B_Si–Mg_Si(-3). Brackets mark a point that the curve leaves out, as one charge's electrons are changing their state there or before it, and a dash one that wasn't obtained.", "points": ["-3.00 | -2.21 | 2.581 | 4.680", "-2.17 | -1.60 | 1.387 | 3.097", "-1.40 | -1.03 | 0.592 | 1.858", "-0.67 | -0.49 | 0.137 | 0.934", "0.00 | 0.00 | 0.000 | 0.348", "0.25 | 0.18 | 0.020 | 0.199", "0.50 | 0.37 | 0.079 | 0.089", "0.75 | 0.55 | 0.178 | 0.023", "1.00 | 0.74 | 0.317 | 0.000", "1.62 | 1.20 | 0.833 | 0.147", "2.25 | 1.66 | (1.467) | 0.611", "2.88 | 2.12 | – | 1.411", "3.52 | 2.60 | – | 2.613"]}, "host_crystal": {"primitive_cell_Å": ["3.0779 0.0000 0.0000", "-1.5390 2.6655 0.0000", "0.0000 0.0000 10.0772"], "supercell_matrix": [[0, 4, 0], [2, -1, -1], [-5, -2, 0]], "nearest_image_Å": 12.3, "means_over_directions_in_r²SCAN": {"optical_permittivity": 6.64, "static_permittivity": 10.0, "mean_longitudinal_optical_phonon_meV": 121}, "masses_of_one_band_and_valley_in_HSE06": {"electron": {"density_of_states": 0.35, "harmonic_mean": 0.34}, "hole": {"density_of_states": 1.6, "harmonic_mean": 0.68}}}, "notes_on_the_results": {"notes_with_values_in_HSE06_unless_they_name_another_method": ["This B_Si–Mg_Si(-3) lies 0.05 eV above the lowest that was found at that charge, which lies on the hexagonal site of Si and the quasi-cubic site of Si. The level between the two charges' lowest states, which needs a change of site, is at 2.08 eV from the valence band's edge.", "In the search for starts this pair at -3 lay above its separated parts at every Fermi level, so there it isn't bound, and would last only while they can't move."]}, "run_times": ["HSE06 relaxation and search for lower electronic states in our DFT code, 3 runs (160 atoms): 21 to 23 s each on one H100.", "HSE06 in our DFT code: both charges' relaxations, the points of both curves, and the searches for lower electronic states (160 atoms): 166 s on one H100.", "HSE06 relaxation of the perfect supercell, and band edges in the primitive cell, in our DFT code (160 atoms): 12 s on one H200.", "HSE06 electron–phonon couplings with the band edges in our DFT code (160 atoms): 103 s on one H100.", "DD-r²SCAN in our DFT code: both charges' relaxations, the points of both curves, and the searches for lower electronic states (160 atoms): 178 s on one H100.", "DD-r²SCAN relaxation of the perfect supercell, and band edges in the primitive cell, in our DFT code (160 atoms): 15 s on one H100.", "HISS in our DFT code: both charges' relaxations, the points of both curves, and the searches for lower electronic states (160 atoms): 205 s on one H100.", "HISS relaxation of the perfect supercell, and band edges in the primitive cell, in our DFT code (160 atoms): 33 s on one H200.", "r²SCAN in our DFT code: both charges' relaxations, the points of both curves, and the searches for lower electronic states (160 atoms): 632 s on 32 vCPUs (Intel Xeon 6975P-C).", "r²SCAN relaxation of the perfect supercell, and band edges in the primitive cell, in our DFT code (160 atoms): 17 s on 32 vCPUs (AMD EPYC)."]}